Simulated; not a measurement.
{"formula": "AgSbO3", "space_group": "Fd-3m", "property": "Mössbauer parameters", "of": {"nucleus": "121Sb"}, "method": {"name": "r²SCAN", "program": "dft", "known_error": "In our tests its isomer shifts missed 16 measured ones by 0.5 mm/s on average, and its quadrupole couplings missed 83 measured ones of various elements, three of them Sb's, by 10% in the median."}, "notes": ["The parameters are for atoms at rest. The coupling is eQVzz, for a tabulated quadrupole moment Q of −543 mb (Stone, IAEA, INDC(NDS)-0833, 2021).", "The isomer shift is against InSb, from the density at the nucleus by a straight line that is fitted to measured shifts. In our tests that line put InSb itself at +0.47 mm/s, and not at zero. How well it ranks similar crystals hasn't been tested.", "Spin–orbit coupling is left out, which can move the gradients at and beside Sb. In our tests it moved some heavy elements' by next to nothing, and Bi's in Bi₂Se₃ by over half.", "The remaining notes are on the crystal's structure and ground state.", "r²SCAN puts Cu's and Ag's filled d levels too high, so such a compound's gap is typically 0.8 to 1.5 eV too narrow, and can close.", "With spin–orbit coupling a gap in r²SCAN is usually too narrow, so it needn't be nearer the real one than the gap without."], "values": {"sites": {"Sb": {"isomer_shift_mm_per_s": 8.78, "quadrupole_coupling_mm_per_s": 0.36, "Vzz_1e21_V_per_m2": -0.83, "asymmetry": 0, "Vzz_axis": "along ⟨111⟩"}}}, "structure": {"origin_choice": 2, "cell": {"a": 10.285}, "sites": [["Ag", "16c", 0, 0, 0], ["Sb", "16d", 0.5, 0.5, 0.5], ["O", "48f", 0.4257, 0.125, 0.125]], "relaxed_in": "r²SCAN", "starting_structure": "a measured one from the Crystallography Open Database"}, "ground_state": {"method": "r²SCAN", "program": "dft", "energy_above_hull_meV_per_atom": 0, "magnetic_order": "none"}, "notes_on_the_results": {"notes": ["By Löwdin's projections, Sb's valence shell holds 0.96 s and 1.78 p electrons, of which the p orbital along the axis of Vzz holds 0.61 electrons, and the two across it 0.59 each on average. These counts move charge from anions to cations, so they compare only between sites with like neighbours, and to about 0.03 electron. So small an imbalance says little about the gradient. In a few test crystals an s electron was worth about −19 mm/s of shift, and a p electron +1."]}, "run_times": {"this_property": ["r²SCAN single point with electric field gradients (20 atoms, 5×5×5 k-mesh): 9 s on 4 vCPUs (AMD EPYC).", "r²SCAN single point (20 atoms, 5×5×5 k-mesh): 5 s on 4 vCPUs (AMD EPYC).", "Together these used 56 vCPU-seconds."]}}